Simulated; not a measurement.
{"formula": "MgMnSiO4", "space_group": "Pnma", "property": "lattice thermal conductivity", "of": {"temperature_K": 600}, "method": {"name": "the phonons' Boltzmann equation with three-phonon, four-phonon and isotope scattering but none by spins, and wave-like tunnelling between branches, on forces from r²SCAN+U", "program": "The DFT code, phono3py 4.13 and FourPhonon 1.3, with our own scripts for the force constants", "known_error": "In our test of r²SCAN near 300 K on 44 crystals that are bonded in three dimensions, it lay typically 13% above single crystals' measured values and 50% above polycrystals', and one in ten was off by a factor of 2. None of those was a metal or a magnet, or held hydrogen."}, "notes": ["The crystal is taken as perfectly ordered, and any mixing of its elements on one kind of site, as in a solid solution, would usually lower the conductivity, and greatly if their masses differ widely.", "The conductivity is a mean over directions, for the perfect lattice as it is at 0 K, whether or not that survives to this temperature.", "The force constants were fitted to the forces in 50 randomly displaced supercells, with Born charges found by perturbation theory with PBEsol+U, on the crystal as relaxed in that, with a U of 3.9 eV on Mn.", "The forces are those of the antiferromagnetic state that was calculated, at 0 K. Heat that the spins carry is left out, and so is their scattering of phonons. That scattering would lower the lattice's part, above all where the spins are disordered. In our test at 300 K, MnF₂, MnO and MnTe, and NiO and Fe₂O₃ with a U, came out at 0.7 to 1.4 times their measured conductivities, but Cr₂O₃ at 3.4 times.", "The strongest bonds set the cubic forces' share, which says little of a loosely held atom.", "The carriers' medians are weighted by the heat that each mode carries, and that of the free path needn't be the product of the other two. These medians follow whichever modes still carry the heat, so more scattering can raise them.", "The carriers' speed along a direction is only its part that way, and the figures that name no direction are of the mean.", "Branches are counted from the lowest at each wavevector.", "The phonons' mesh has 189 wavevectors, and a listed mode's share of the heat is that of all its equivalent wavevectors together. The modes nearest Γ also stand for the longer waves that the mesh misses, so their shares, and those of the lowest frequencies, depend on the mesh.", "Tunnelling between branches is in the conductivity, and is left out of the shares of the heat and of the medians.", "An element's sites are numbered in the order in which the structure lists them.", "The heat capacity and the diffusivity too are the vibrations' alone.", "Wavevectors q are in the reciprocal axes of the conventional cell.", "The remaining notes are on the crystal's structure and ground state.", "In our tests on oxides of divalent Mn or Ni, the gap in r²SCAN with a U was mostly too narrow, by up to 1.8 eV.", "r²SCAN+U can choose the wrong magnetic order, or give one to a crystal that really has none."], "structure": {"cell": {"a": 10.541, "b": 6.136, "c": 4.787}, "sites": [["Mg", "4a", 0, 0, 0], ["Mn", "4c", 0.221, 0.25, 0.4852], ["Si", "4c", 0.4108, 0.25, 0.9212], ["O", "4c", 0.0515, 0.25, 0.7338], ["O", "4c", 0.4159, 0.25, 0.2585], ["O", "8d", 0.1567, 0.537, 0.2766]], "relaxed_in": "r²SCAN+U (U = 1.7 eV on Mn)", "starting_structure": "a calculated one from the Materials Project"}, "values": {"conductivity_W_per_m_K": 3.2, "conductivity_by_axis_W_per_m_K": {"a": 1.9, "b": 3.7, "c": 4.0}, "isotopically_pure_conductivity_W_per_m_K": 3.2, "conductivity_in_100_nm_grains_W_per_m_K": 2.8, "conductivity_by_axis_within_one_100_nm_grain_W_per_m_K": {"a": 1.7, "b": 3.3, "c": 3.5}, "frequency_below_which_heat_is_carried_in_100_nm_grains_cm-1": {"50%": 100, "90%": 350}, "percent_of_heat_by_the_lowest_three_branches_in_100_nm_grains": 55, "lattice_thermal_diffusivity_mm2_per_s": 0.96, "isochoric_heat_capacity_MJ_per_m3_K": 3.35, "heat_carriers": {"median_free_path_nm": 8.9, "median_speed_km_per_s": 3.7, "median_lifetime_ps": 2.3, "percent_of_heat_capacity_that_carries_half_the_heat": 0.93}, "heat_carriers_along_the_best_direction": {"median_speed_km_per_s": 2.9, "median_lifetime_ps": 2.3, "percent_of_heat_capacity_that_carries_half_the_heat": 0.56}, "heat_carriers_along_the_worst_direction": {"median_speed_km_per_s": 2.4, "median_lifetime_ps": 3.5, "percent_of_heat_capacity_that_carries_half_the_heat": 0.28}, "frequency_below_which_heat_is_carried_cm-1": {"50%": 86, "90%": 307}, "percent_of_heat_by_frequency_cm-1": {"0 to 100": 57, "100 to 200": 26, "200 to 300": 7, "300 to 400": 3, "400 to 500": 1, "500 to 600": 1, "600 to 700": 0, "700 to 800": 0, "800 to 900": 2, "over 900": 4}, "percent_of_heat_by_branch": {"1": 18, "2": 26, "3": 17, "4": 6, "5": 5, "6": 2, "7 to 84": 26}, "modes_that_carry_the_most_heat": [{"branch": 3, "at": "q = (0, 0, 1/9)", "equivalent_wavevectors": 2, "frequency_cm-1": 67, "speed_km_per_s": 8.2, "lifetime_ps": 9.9, "percent_of_heat": 5.8}, {"branch": 2, "at": "q = (0, 1/7, 1/9)", "equivalent_wavevectors": 4, "frequency_cm-1": 51, "speed_km_per_s": 4.5, "lifetime_ps": 14, "percent_of_heat": 4.7}, {"branch": 3, "at": "q = (0, 1/7, 0)", "equivalent_wavevectors": 2, "frequency_cm-1": 60, "speed_km_per_s": 7.6, "lifetime_ps": 7.7, "percent_of_heat": 3.8}, {"branch": 2, "at": "q = (1/3, 0, 1/9)", "equivalent_wavevectors": 4, "frequency_cm-1": 57, "speed_km_per_s": 4.0, "lifetime_ps": 12, "percent_of_heat": 3.8}, {"branch": 2, "at": "q = (1/3, 1/7, 1/9)", "equivalent_wavevectors": 8, "frequency_cm-1": 65, "speed_km_per_s": 4.0, "lifetime_ps": 5.2, "percent_of_heat": 2.7}, {"branch": 3, "at": "q = (0, 1/7, 1/9)", "equivalent_wavevectors": 4, "frequency_cm-1": 86, "speed_km_per_s": 7.4, "lifetime_ps": 3.1, "percent_of_heat": 2.7}, {"branch": 1, "at": "q = (1/3, 1/7, 1/9)", "equivalent_wavevectors": 8, "frequency_cm-1": 59, "speed_km_per_s": 3.7, "lifetime_ps": 4.3, "percent_of_heat": 2.0}, {"branch": 1, "at": "q = (1/3, 1/7, 0)", "equivalent_wavevectors": 4, "frequency_cm-1": 50, "speed_km_per_s": 3.7, "lifetime_ps": 7.1, "percent_of_heat": 1.9}], "heat_capacity_weighted_anharmonic_linewidth_percent_of_frequency": 3.8, "cubic_forces_at_classical_thermal_displacements_percent_of_harmonic": 20, "four_phonon_percent_of_heat_carrying_phonons_scattering": 12, "tunnelling_percent_of_conductivity": 21}, "ground_state": {"method": "r²SCAN+U", "program": "dft", "energy_above_hull_meV_per_atom": 0, "magnetic_order": "antiferromagnetic"}, "notes_on_the_results": {"notes": ["The conductivity would be 12% higher without four-phonon scattering, and unchanged in the relaxation-time approximation.", "Our own correction for the longest sound waves, which phono3py's mesh samples poorly, gives 11% of the conductivity.", "The grains' walls are taken to scatter every phonon. The conductivity in grains includes 0.68 W/(m K) of tunnelling, which was calculated again with the walls' scattering added to the modes' widths. The values by axis within one grain include tunnelling.", "Tunnelling isn't calculated again for the mean values without four-phonon scattering and with one isotope of each element, but is held at 0.68 W/(m K).", "By the fitted force constants, the lowest optical mode at Γ is 77 cm⁻¹, moving the atoms mostly along b, with 38% of its kinetic energy on O (19% on O3 and 12% on O1), 21% on Mn, 21% on Mg and 19% on Si; and the lowest mode of the waves that double the cell, at q = (1/2, 0, 0), is 52 cm⁻¹, moving the atoms mostly along b, with 38% of its kinetic energy on O (19% on O3), 29% on Mn, 17% on Si and 16% on Mg. A mode can be low because its atoms are heavy, so these shares needn't show which atom is held most loosely.", "A separate calculation of its harmonic spectrum, by frozen waves, found no imaginary mode at its own wavevectors."]}, "run_times": {"this_property": ["Drawing of randomly displaced supercells: 2 s on 4 vCPUs (AMD EPYC).", "r²SCAN+U single point, 54 runs (spin-polarised): from 18 s (112 atoms, 2 k-points) to 68 s (140 atoms, 6 k-points) on 16 vCPUs (AMD EPYC), summing to 28 min.", "PBEsol+U single point (28 atoms, 36 k-points, spin-polarised): 28 s on 4 vCPUs (AMD EPYC).", "PBEsol+U single point (28 atoms, 120 k-points, spin-polarised): 25 s on 16 vCPUs (Intel Xeon).", "PBEsol+U relaxation (28 atoms, 36 k-points, spin-polarised, 5 steps): 16 s on 16 vCPUs (AMD EPYC).", "PBEsol+U single point with band energies, 2 runs (28 atoms, 120 k-points, spin-polarised): 27 s (bands at 15 k-points) and 36 s (bands at 67 k-points) on 16 vCPUs (AMD EPYC).", "PBEsol+U DFPT permittivity and Born charges with their ground state (28 atoms, 36 k-points, further k-points of its own for the field's response, spin-polarised): 57 s on 16 vCPUs (AMD EPYC).", "phono3py and FourPhonon, phonon Boltzmann transport with three-phonon scattering and randomly sampled four-phonon processes, after a fit of force constants to given forces (28 atoms, 189 three-phonon q-points): 4.8 min on 16 vCPUs (Intel Xeon).", "Together these used 9.4 vCPU-hours."]}}